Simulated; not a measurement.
{"formula": "La2Fe3Co", "space_group": "R-3m", "property": "Bader charges", "method": {"name": "r²SCAN, with Bader's analysis of the density", "program": "our DFT code", "known_error": "In our tests on over 100 crystals, our DFT code's and VASP's mean charges of an element differed by 0.01 e in the median, and by about 0.3 e at most, in perchlorates, where our DFT code's match a calculation with all the electrons."}, "notes": ["A Bader charge is not an oxidation state: in a salt it's usually smaller, and in an alloy it also counts how the atoms share the space.", "Our own script averages the atoms' charges, and gives any maximum of the density on a bond between two like atoms of a non-metal or metalloid to those atoms.", "Electrons between the atoms, as in an electride, count as an atom's unless the density has a maximum there.", "The remaining notes are on the crystal's structure and ground state.", "r²SCAN puts the magnetic metals Cr, Fe and Co too low in energy beside many of their compounds, so one that has been made can seem unstable, most of all where that element is among its competing phases.", "r²SCAN can give a metal moments that are too large, or that the real one lacks, and can choose the wrong order."], "values": {"mean_charges_e": {"La": 1.01, "Fe": -0.42, "Co": -0.75}, "mean_basin_volumes_Å3": {"La": 20.6, "Co": 16.8, "Fe": 16.1}}, "structure": {"cell": {"a": 5.301, "c": 13.108}, "sites": [["La", "6c", 0, 0, 0.3739], ["Co", "3a", 0, 0, 0], ["Fe", "9d", 0.5, 0, 0.5]], "relaxed_in": "r²SCAN", "starting_structure": "a guess, made by putting other elements into a known structure and scaling its cell"}, "ground_state": {"method": "r²SCAN", "program": "our DFT code", "energy_above_hull_meV_per_atom": 271, "magnetic_order": "ferromagnetic"}, "run_times": {"this_property": ["Our DFT code, r²SCAN single point with Bader charges (6 atoms, 1,024 k-points, spin-polarised): 78 s on 4 vCPUs (AMD EPYC)."]}}